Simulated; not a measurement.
{"formula": "C14H14ClN3O2", "space_group": "P2_1", "property": "electric field gradients and quadrupole couplings", "method": {"name": "r²SCAN+rVV10", "program": "dft", "known_error": "In our tests on 74 crystals, 83 quadrupole couplings of various elements lay typically 10% from the measured ones, and within 25% four times in five, though small ones can be far off."}, "notes": ["The gradients are for atoms at rest. Vzz is the tensor's principal value of largest size. A coupling is the size of eQVzz/h, for the isotope's tabulated quadrupole moment Q (Stone, IAEA, INDC(NDS)-0833, 2021). A site's number counts its element's sites in the structure's order.", "Our tests had no ²H, and no ¹⁴N in a molecule. Where water or a CH₃, NH₃ or NH₄ group turns, a measured coupling is an average, and can be far smaller.", "The remaining notes are on the crystal's structure and ground state.", "In a crystal of molecules, the gap in r²SCAN+rVV10 was typically 35 to 45% narrower than by G₀W₀ in our tests."], "caution": "Some of these results are doubtful; see the notes after them.", "values": {"sites": {"C1": {"Vzz_1e21_V_per_m2": 2.67, "asymmetry": 0.22}, "C2": {"Vzz_1e21_V_per_m2": -2.9, "asymmetry": 0.61}, "C3": {"Vzz_1e21_V_per_m2": -2.48, "asymmetry": 0.04}, "C4": {"Vzz_1e21_V_per_m2": 1.26, "asymmetry": 0.24}, "C5": {"Vzz_1e21_V_per_m2": 0.72, "asymmetry": 0.26}, "C6": {"Vzz_1e21_V_per_m2": 2.76, "asymmetry": 0.22}, "C7": {"Vzz_1e21_V_per_m2": 2.81, "asymmetry": 0.19}, "C8": {"Vzz_1e21_V_per_m2": -3.59, "asymmetry": 0.62}, "C9": {"Vzz_1e21_V_per_m2": -1.4, "asymmetry": 0.15}, "C10": {"Vzz_1e21_V_per_m2": 2.72, "asymmetry": 0.23}, "C11": {"Vzz_1e21_V_per_m2": 3.5, "asymmetry": 0.39}, "C12": {"Vzz_1e21_V_per_m2": 5.05, "asymmetry": 0.1}, "C13": {"Vzz_1e21_V_per_m2": 2.1, "asymmetry": 0.67}, "C14": {"Vzz_1e21_V_per_m2": -3.32, "asymmetry": 0.88}, "H1": {"Vzz_1e21_V_per_m2": 2.73, "asymmetry": 0.03, "isotope": "2H", "quadrupole_coupling_size_MHz": 0.189, "highest_NQR_line_MHz": 0.143}, "H2": {"Vzz_1e21_V_per_m2": 2.83, "asymmetry": 0.01, "isotope": "2H", "quadrupole_coupling_size_MHz": 0.196, "highest_NQR_line_MHz": 0.147}, "H3": {"Vzz_1e21_V_per_m2": 2.75, "asymmetry": 0.04, "isotope": "2H", "quadrupole_coupling_size_MHz": 0.19, "highest_NQR_line_MHz": 0.145}, "H4": {"Vzz_1e21_V_per_m2": 2.84, "asymmetry": 0.07, "isotope": "2H", "quadrupole_coupling_size_MHz": 0.196, "highest_NQR_line_MHz": 0.151}, "H5": {"Vzz_1e21_V_per_m2": 2.82, "asymmetry": 0.02, "isotope": "2H", "quadrupole_coupling_size_MHz": 0.195, "highest_NQR_line_MHz": 0.147}, "H6": {"Vzz_1e21_V_per_m2": 2.78, "asymmetry": 0.05, "isotope": "2H", "quadrupole_coupling_size_MHz": 0.192, "highest_NQR_line_MHz": 0.146}, "H7": {"Vzz_1e21_V_per_m2": 2.8, "asymmetry": 0.04, "isotope": "2H", "quadrupole_coupling_size_MHz": 0.193, "highest_NQR_line_MHz": 0.147}, "H8": {"Vzz_1e21_V_per_m2": 2.73, "asymmetry": 0.04, "isotope": "2H", "quadrupole_coupling_size_MHz": 0.188, "highest_NQR_line_MHz": 0.143}, "H9": {"Vzz_1e21_V_per_m2": 2.81, "asymmetry": 0.07, "isotope": "2H", "quadrupole_coupling_size_MHz": 0.194, "highest_NQR_line_MHz": 0.149}, "H10": {"Vzz_1e21_V_per_m2": 2.89, "asymmetry": 0.06, "isotope": "2H", "quadrupole_coupling_size_MHz": 0.2, "highest_NQR_line_MHz": 0.153}, "H11": {"Vzz_1e21_V_per_m2": 2.71, "asymmetry": 0.07, "isotope": "2H", "quadrupole_coupling_size_MHz": 0.187, "highest_NQR_line_MHz": 0.144}, "H12": {"Vzz_1e21_V_per_m2": 2.88, "asymmetry": 0.05, "isotope": "2H", "quadrupole_coupling_size_MHz": 0.199, "highest_NQR_line_MHz": 0.152}, "H13": {"Vzz_1e21_V_per_m2": 2.69, "asymmetry": 0.06, "isotope": "2H", "quadrupole_coupling_size_MHz": 0.186, "highest_NQR_line_MHz": 0.142}, "H14": {"Vzz_1e21_V_per_m2": 2.92, "asymmetry": 0.06, "isotope": "2H", "quadrupole_coupling_size_MHz": 0.202, "highest_NQR_line_MHz": 0.154}, "O1": {"Vzz_1e21_V_per_m2": -14.4, "asymmetry": 0.07, "isotope": "17O", "quadrupole_coupling_size_MHz": 8.91, "highest_NQR_line_MHz": 2.67}, "O2": {"Vzz_1e21_V_per_m2": 14.6, "asymmetry": 0.37, "isotope": "17O", "quadrupole_coupling_size_MHz": 9.06, "highest_NQR_line_MHz": 2.65}, "N1": {"Vzz_1e21_V_per_m2": -5.62, "asymmetry": 0.45, "isotope": "14N", "quadrupole_coupling_size_MHz": 2.78, "highest_NQR_line_MHz": 2.4}, "N2": {"Vzz_1e21_V_per_m2": -8.58, "asymmetry": 0.9, "isotope": "14N", "quadrupole_coupling_size_MHz": 4.24, "highest_NQR_line_MHz": 4.14}, "N3": {"Vzz_1e21_V_per_m2": -9.28, "asymmetry": 0.13, "isotope": "14N", "quadrupole_coupling_size_MHz": 4.59, "highest_NQR_line_MHz": 3.6}, "Cl": {"Vzz_1e21_V_per_m2": 34.7, "asymmetry": 0.12, "Vzz_axis": "towards a neighbouring C", "isotope": "35Cl", "quadrupole_coupling_size_MHz": 68.6, "highest_NQR_line_MHz": 34.4}}}, "structure": {"cell": {"a": 6.553, "b": 3.79, "c": 26.298, "beta": 94.67}, "sites": [["C", "2a", 0.028, 0, 0.4204], ["C", "2a", 0.0294, 0.7294, 0.3377], ["C", "2a", 0.0845, 0.6188, 0.2455], ["C", "2a", 0.109, 0.2651, 0.7788], ["C", "2a", 0.1005, 0.1778, 0.9444], ["C", "2a", 0.1322, 0.9062, 0.3786], ["C", "2a", 0.1767, 0.1434, 0.6617], ["C", "2a", 0.1784, 0.4169, 0.5797], ["C", "2a", 0.2501, 0.4632, 0.2244], ["C", "2a", 0.2812, 0.2385, 0.6201], ["C", "2a", 0.2769, 0.3848, 0.172], ["C", "2a", 0.3088, 0.3467, 0.9502], ["C", "2a", 0.4351, 0.1943, 0.1576], ["C", "2a", 0.4637, 0.1186, 0.1041], ["H", "2a", -0.0182, 0.3657, 0.931], ["H", "2a", 0.0625, 0.0765, 0.9813], ["H", "2a", 0.086, 0.3636, 0.8169], ["H", "2a", 0.1055, 0.1418, 0.4521], ["H", "2a", 0.0991, -0.0437, 0.9179], ["H", "2a", 0.1652, 0.4793, 0.7559], ["H", "2a", 0.1638, 0.4837, 0.1429], ["H", "2a", 0.2309, 0.0672, 0.7829], ["H", "2a", 0.2567, -0.0035, 0.6926], ["H", "2a", 0.2911, 0.9786, 0.377], ["H", "2a", 0.3123, 0.5799, 0.9745], ["H", "2a", 0.4402, 0.1657, 0.6192], ["H", "2a", 0.4277, 0.1662, 0.9656], ["H", "2a", 0.4521, 0.5893, 0.814], ["O", "2a", 0.3462, 0.1949, 0.0676], ["O", "2a", 0.3573, 0.4499, 0.8994], ["N", "2a", 0.1401, 0.6199, 0.2964], ["N", "2a", 0.3303, 0.4767, 0.3062], ["N", "2a", 0.395, 0.3835, 0.2631], ["Cl", "2a", 0.3141, 0.5473, 0.5289]], "relaxed_in": "r²SCAN+rVV10", "starting_structure": "a measured one from the Crystallography Open Database"}, "ground_state": {"method": "r²SCAN+rVV10", "program": "dft", "energy_above_hull_meV_per_atom": 278, "magnetic_order": "none"}, "notes_on_the_results": {"notes": ["Among the atoms of Cl, Vzz lies along 2 different directions.", "By Löwdin's projections, Cl's p orbital along the axis of Vzz holds 1.27 electrons, and the two across it 1.94 each on average. These counts move charge from anions to cations, so they compare only between sites with like neighbours, and to about 0.03 electron. In our tests such counts followed large changes of a gradient, but not always those of about 10%.", "Where the asymmetry is near 1, Vzz's sign and axis say little.", "The remaining notes are on the crystal's structure and ground state.", "Its volume ends 8% smaller and its cell's b ends 7% shorter than in the measured structure from which it began. The calculation leaves out thermal and zero-point expansion."]}, "run_times": {"this_property": ["r²SCAN+rVV10 single point with electric field gradients (68 atoms, 60 k-points): 24 s on 16 vCPUs (AMD EPYC).", "r²SCAN+rVV10 single point (68 atoms, 60 k-points): 51 s on 16 vCPUs (AMD EPYC).", "Together these used 20 vCPU-minutes."]}}